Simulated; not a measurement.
{"formula": "BaCa(CO3)2", "space_group": "C2/c", "property": "band gap", "method": {"name": "HSE06, without phonons or spin–orbit coupling, but for the values that name the coupling", "program": "dft"}, "notes": ["HSE06's band edges were sought on its k-mesh, at points where the ground state's bands lie at or near their edges, and where its own levels pointed to a narrower gap. So a place that symmetry doesn't fix is usually taken from those bands, and is only rough.", "Coordinates of k are in the reciprocal axes of the conventional cell."], "caution": "The crystal's structure or ground state is in some doubt; see the notes after the results.", "values": {"band_gap_eV": 6.75, "gap_type": "indirect", "valence_top_at": "zone-boundary point k = (0, 1, 0)", "conduction_bottom_at": "near k = (0.57, 0, −0.47)", "least_direct_gap_eV": 6.83, "least_direct_gap_at": "near k = (0.61, 0, −0.55)", "band_gap_with_spin_orbit_eV": 6.75}, "structure": {"cell": {"a": 8.407, "b": 10.066, "c": 6.781, "beta": 110.21}, "sites": [["Ba", "4e", 0, 0.145, 0.25], ["Ca", "4e", 0, 0.5958, 0.25], ["C", "8f", 0.2425, 0.3803, 0.2677], ["O", "8f", 0.0987, 0.3829, 0.116], ["O", "8f", 0.1714, 0.2274, 0.6838], ["O", "8f", 0.2078, 0.0135, 0.6215]], "relaxed_in": "r²SCAN", "starting_structure": "a calculated one from the Alexandria database"}, "ground_state": {"method": "r²SCAN", "program": "dft", "energy_above_hull_meV_per_atom": 10, "band_gap_eV": 5.42, "magnetic_order": "none"}, "notes_on_the_results": {"notes": ["Spin–orbit coupling doesn't change the gap in r²SCAN on this structure, and so is taken not to change HSE06's.", "The remaining notes are on the crystal's structure and ground state.", "The crystal lies 10 meV per atom above another structure of this formula, one from the Materials Project in space group P2_1/m."], "on_the_method": {"known_error": "In our tests on 19 crystals other than halides to which it gave over 6 eV, HSE06 missed the measured gap, mostly an edge of absorption, by 0.65 eV on average, and was usually too narrow."}}, "run_times": {"this_property": ["HSE06 single point with band energies (20 atoms, 3×3×3 k-mesh, bands at 7 k-points): 19 s on 16 vCPUs (AMD EPYC).", "r²SCAN+SOC single point with band energies (20 atoms, 45 k-points, with a search for the band edges over many further k-points): 22 s on 16 vCPUs (AMD EPYC).", "Together these used 11 vCPU-minutes.", "Of these, the runs added for a study of the band edges with spin–orbit coupling (methods run: r²SCAN+SOC) used 5.9 vCPU-minutes.", "A calculation may also rest on runs that weren't added for it."]}}